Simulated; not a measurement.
{"fragment": "Al(Me-amd)Cl", "formula": "AlC4H9N2Cl", "abbreviations": {"Me-amd": "N,N'-dimethylacetamidinate, C4H9N2"}, "face": "θ-CuAl₂(101)", "about": "Part of a network of reactions for the thermal atomic layer deposition of CuAl2 on itself. The slab was cut from the crystal at rev-vdW-DF2's lattice (a = 6.044, c = 4.870 Å), and is 6.3 Å thick, with its lowest 42% of atoms held and Al and Cu outermost. In rev-vdW-DF2 its surface energy is 20% above that of the lowest face that was tried, (001), at chemical potentials midway between those of the film's equilibria with its two neighbouring solids. In rev-vdW-DF2's tests of this slab with Cl, CO and an adatom, a finer k-mesh than the energies' moved an energy of adsorption by up to 0.03 eV (2.5%), a wider cell (where the site was the same) by 0.01 eV (1.1%), and more held layers by 0.11 eV (10.4%), where the percentages are of those energies' mean size. By rev-vdW-DF2's static energies this ending would take up more Al even at the film's Al-poor limit, so a lone fragment here binds to a face that would probably be partly covered. The film is taken to be this form of the crystal, though it may grow in another, or be amorphous.", "method": "Plane-wave PAW DFT. rev-vdW-DF2 made the structures and vibrations, from starts that learned potentials proposed, and r²SCAN+rVV10, optB88-vdW and RPBE are single points on those structures. optB88-vdW is close kin to rev-vdW-DF2, so their agreement shows little, and RPBE has no dispersion, so it binds large fragments too weakly. A star marks what is adsorbed. Each fragment is alone in its cell on a clean face, where a film that grows is crowded and rough. Energies are electronic, with no zero-point energy unless they say so. The slab is Al48Cu24, with its lowest 30 atoms held, in a cell of 1.41 nm² by 22.5 Å, with a dipole correction. Its k-mesh is 2×2 shifted for structures and 3×3 shifted for energies, which are extrapolated from a Gaussian smearing of 0.2 eV. Each energy had a search for lower electronic states. rev-vdW-DF2's also tested for a magnet, and the other methods have spin only where it found one. Free molecules and solids were relaxed in rev-vdW-DF2 too, in cells and meshes of their own, and each method has one cutoff for them and the slab. Atoms count as bonded within 1.22 times the sum of their covalent radii plus 0.1 Å, and hollows of different stacking aren't told apart. Wavenumbers are with the slab held still, so by the reduced mass the stretch of a bond to one of its atoms is too low, by up to about half where that atom is much the lighter.", "search": "The learned potential PET-MAD relaxed 112 starts, which were made by docking it at random sites. It then tried 96 changes to the lowest. Another learned potential relaxed 144 more starts. DFT relaxed 5 of the proposed structures.", "known_errors": ["Against 9 binding energies of H, O and small molecules on Ru, Rh and Ir, derived from measurements, the mean absolute error was 0.33 eV (29% of the mean size) in rev-vdW-DF2, 0.49 (43%) in r²SCAN+rVV10, 0.33 (29%) in optB88-vdW and 0.29 (25%) in RPBE. In rev-vdW-DF2, all of them were too strong. RPBE's error is mostly that of NH₃ and two alkanes, which it binds too weakly or not at all. In rev-vdW-DF2, 7 differences between them of over 0.2 eV (0.61 on average) were 25% off, and 100% had the right sign. So rev-vdW-DF2 missed our pass mark (0.2 eV and 25%, with differences under 50% off and 85% right in sign). Trends between faces are barely tested. No measured case had a halogen, a precursor or a large ligand, or was on Mo or a compound.", "In all 26 whole reactions that were checked against tabulated enthalpies (of metal halides, carbonyls and RuO₄), all four methods put the way from the gaseous precursor to the film too far uphill, by a mean 1.6 to 1.9 eV a molecule (47% to 57% of the mean size). Their spread doesn't show this error, and how it's shared among the steps is unknown.", "A random 75 early fragments were searched again, about three times as hard and from another seed. In rev-vdW-DF2 that found a state over 0.1 eV lower (3% of a mean formation energy) in 6 of them, by at most 0.8 eV. The larger ones among them had had about 50 to 65 starts on PET-MAD, where later ones have 112."], "first_starts_that_became_something_else_on_PET-MAD": {"Al(Me-amd)* + Cl*": 3}, "formation_energy_eV": {"reaction": "Al(solid) + 4 CH4(g) + 2 NH3(g) + HCl(g) → Al(Me-amd)Cl* + 7 H2(g)", "rev-vdW-DF2": 1.04, "r²SCAN+rVV10": 1.28, "optB88-vdW": 0.71, "RPBE": 3.15, "range": "2.44 eV, 158% of their mean size (0.57 eV without RPBE)", "signs": "agree"}, "in_rev-vdW-DF2": {"bonded": "Al to 1 Al and 1 Cu; N to 1 Al", "bonds_to_the_slab_Å": {"Al1–Cu(s)": [2.33], "Al1–Al(s)": [2.9], "N6–Al(s)": [2.07]}, "own_bonds_Å": {"Al1–N6": 2.05, "C2–N6": 1.48, "Al1–C7": 2.45, "N6–C7": 1.4, "C7–C8": 1.49, "Al1–N12": 1.96, "C7–N12": 1.31, "N12–C13": 1.45, "Al1–Cl17": 2.14}, "bader_charge_e": 0.32, "bader_charges_e": {"Al1": 2.09, "C2": 0.3, "N6": -1.47, "C7": 0.94, "C8": 0.0, "N12": -1.34, "C13": 0.33, "Cl17": -0.83}, "work_function_eV": {"clean": 4.6, "with_it": 3.85}, "d_band_centre_of_the_bonded_atoms_when_clean_eV": -3.3, "largest_move_of_a_slab_atom_Å": 0.1, "poses_and_their_eV_above_it_on_the_structures_mesh": [["Al to 1 Al and 1 Cu; N to 1 Al", 0.0], ["Al to 1 Al and 1 Cu; N to 1 Al", 0.04], ["Al to 1 Al and 1 Cu; N to 1 Al", 0.07], ["Al to 2 Al and 1 Cu; N to 1 Al (×2); C to 1 Al and 1 Cu", 0.11], ["Al to 2 Al and 1 Cu; N to 1 Al (×2); C to 1 Al and 1 Cu", 0.28]], "structure_Å": "Al1 0.00 0.00 1.89; C2 2.61 -1.76 2.52; H3 2.98 -2.79 2.46; H4 2.64 -1.40 3.56; H5 3.27 -1.12 1.91; N6 1.23 -1.63 1.98; C7 0.22 -2.31 2.67; C8 0.35 -3.72 3.11; H9 0.82 -4.32 2.31; H10 -0.61 -4.16 3.38; H11 1.02 -3.78 3.99; N12 -0.83 -1.53 2.79; C13 -2.13 -1.97 3.27; H14 -2.57 -2.73 2.60; H15 -2.05 -2.39 4.29; H16 -2.80 -1.11 3.30; Cl17 0.63 1.42 3.36; Cu(s) -0.55 0.01 -0.38; Al(s) 1.07 -1.85 -0.08"}, "run_times": ["a search for a fragment's poses with the learned potential PET-MAD (89 atoms): 574 s on 16 vCPUs (AMD EPYC).", "relaxations with a learned potential, and not DFT (89 atoms): 31 s on one shared H100.", "rev-vdW-DF2 relaxation of a slab, 6 runs (72 to 89 atoms): 53 to 245 s each on 16 vCPUs (AMD EPYC, Intel Xeon).", "rev-vdW-DF2 single point on a slab, with a search for lower electronic states, 3 runs (72 to 89 atoms): 18 to 276 s each on 16 vCPUs (AMD EPYC, Intel Xeon).", "r²SCAN+rVV10 single point on a slab, with a search for lower electronic states, 2 runs (72 to 89 atoms): 122 to 152 s each on 16 vCPUs (AMD EPYC, Intel Xeon).", "optB88-vdW single point on a slab, with a search for lower electronic states, 2 runs (72 to 89 atoms): 28 to 43 s each on 16 vCPUs (AMD EPYC).", "RPBE single point on a slab, with a search for lower electronic states, 2 runs (72 to 89 atoms): 21 to 42 s each on 16 vCPUs (AMD EPYC, Intel Xeon).", "rev-vdW-DF2 force constants of an adsorbate by finite differences in the DFT code, 3 runs (89 atoms): 358 to 746 s each on 16 vCPUs (AMD EPYC, Intel Xeon)."]}